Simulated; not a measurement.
{"formula": "NaIO4", "space_group": "I4_1/a", "property": "elastic stiffness", "method": {"name": "r²SCAN, from the stresses under strains of about 1% with the atoms relaxed, at 0 K", "program": "dft", "known_error": "In our tests of r²SCAN on semiconductors and insulators without moments, the bulk modulus was typically 6% from the measured one (167 crystals), and the shear modulus 4%, mostly too high (57)."}, "notes": ["The constants are the independent ones, in Voigt's notation, with x along a and y in the plane of a and b.", "The first three moduli are a polycrystal's, as Hill's means of Reuss's and Voigt's bounds, and they give the sound speeds and the Debye temperature. The hydrostatic bulk modulus is a single crystal's, in the limit of zero pressure. The minimum conductivity is Cahill's estimate of what vibrations alone would carry in the same solid fully disordered, at high temperature, and isn't the crystal's.", "An elastically stable crystal can still have unstable vibrations.", "The values leave out spin–orbit coupling.", "The remaining notes are on the crystal's structure and ground state.", "The gap in r²SCAN is typically 20 to 30% too narrow, by our tests."], "values": {"bulk_modulus_GPa": 34.0, "shear_modulus_GPa": 18.2, "young_modulus_GPa": 46.4, "poisson_ratio": 0.27, "elastically_stable": true, "elastic_constants_GPa": {"C11": 62.2, "C12": 20.4, "C13": 21.5, "C33": 54.8, "C44": 16.7, "C66": 20.4, "C16": -4.0}, "density_g_per_cm3": 4.24, "hydrostatic_bulk_modulus_GPa": 34.0, "bulk_modulus_bounds_GPa": [34.0, 34.0], "shear_modulus_bounds_GPa": [18.0, 18.5], "universal_anisotropy_index": 0.13, "bulk_over_shear_modulus": 1.86, "young_moduli_along_x_y_z_GPa": [49.9, 49.9, 43.6], "linear_compressibilities_along_x_y_z_per_TPa": [9.24, 9.24, 11.0], "longitudinal_sound_speed_km_per_s": 3.71, "transverse_sound_speed_km_per_s": 2.07, "mean_sound_speed_km_per_s": 2.31, "debye_temperature_K": 285, "minimum_lattice_thermal_conductivity_W_per_m_K": 0.75}, "measured": ["Measured: density 4.17 g/cm³.", "Measured: density 4.174 g/cm³ (H0_4, tetragonal)."], "structure": {"origin_choice": 2, "cell": {"a": 5.32, "c": 11.828}, "sites": [["Na", "4a", 0, 0.25, 0.125], ["I", "4b", 0, 0.25, 0.625], ["O", "16f", 0.1519, 0.0138, 0.7066]], "relaxed_in": "r²SCAN", "starting_structure": "a measured one from the Crystallography Open Database"}, "ground_state": {"method": "r²SCAN", "program": "dft", "energy_above_hull_meV_per_atom": 111, "magnetic_order": "none"}, "run_times": {"this_property": ["r²SCAN relaxation in a fixed cell for the elastic constants, 5 runs (12 atoms, 128 k-points): from 5 s (1 step) to 20 s (5 steps) on 16 vCPUs (AMD EPYC), summing to 60 s."]}}